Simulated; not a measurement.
{"formula": "GeNb2O6", "space_group": "R3", "property": "electronic permittivity and Born charges", "method": {"name": "HSE06 perturbation theory, with the ions held, on the structure from r²SCAN", "program": "dft", "known_error": "In our tests of HSE06 on 19 crystals without moments, the electronic permittivity was typically 2% from the measured one, and at worst 35% too low."}, "notes": ["The indices and the reflectance, at normal incidence, hold well below the gap and above the vibrations, and the polarisability is by Clausius and Mossotti's relation. A single permittivity is a mean over directions, and the single index and the reflectance follow from the mean electronic permittivity. The principal indices are listed lowest first, and the birefringence is their spread.", "Tensors have x along a and y in the plane of a and b, and a Born tensor is that of the atom at its site's listed position, with a row for each direction of the field. An element's sites are numbered in the structure's order.", "The structure's stability wasn't tested in HSE06.", "The remaining notes are on the crystal's structure and ground state.", "The gap in r²SCAN is typically 20 to 30% too narrow, by our tests."], "caution": "The crystal's structure or ground state is in some doubt; see the notes after the results.", "structure": {"cell": {"a": 10.488, "c": 11.602}, "sites": [["Ge", "3a", 0, 0, 0], ["Ge", "3a", 0, 0, 0.2357], ["Ge", "3a", 0, 0, 0.5684], ["Nb", "9b", 0.0031, 0.657, 0.8131], ["Nb", "9b", 0.017, 0.3392, 0.1092], ["O", "9b", 0.0214, 0.5107, 0.428], ["O", "9b", 0.0514, 0.6772, 0.9641], ["O", "9b", 0.0508, 0.3797, 0.9576], ["O", "9b", 0.0836, 0.1675, 0.113], ["O", "9b", 0.1814, 0.3651, 0.4883], ["O", "9b", 0.194, 0.0979, 0.4863]], "relaxed_in": "r²SCAN", "starting_structure": "a guess, made by putting other elements into another crystal's structure, and relaxing or resizing it with learned potentials"}, "values": {"electronic_permittivity": 4.84, "refractive_index": 2.2, "principal_refractive_indices": [2.184, 2.208, 2.208], "birefringence": 0.024, "reflectance_below_the_gap": 0.141, "electronic_polarisability_Å3_per_formula_unit": 16.5, "electronic_permittivity_tensor": [[4.87, 0, 0], [0, 4.87, 0], [0, 0, 4.77]], "born_charges_e": [{"site": "Ge1", "mean": 2.38, "tensor": [[2.31, 0.01, 0], [-0.01, 2.31, 0], [0, 0, 2.51]]}, {"site": "Ge2", "mean": 2.78, "tensor": [[2.86, 0.02, 0], [-0.02, 2.86, 0], [0, 0, 2.63]]}, {"site": "Ge3", "mean": 2.88, "tensor": [[3.39, 0.01, 0], [-0.01, 3.39, 0], [0, 0, 1.87]]}, {"site": "Nb1", "mean": 7.18, "tensor": [[7.31, 0.46, -0.42], [0.92, 7.01, -0.85], [1.24, 0.13, 7.22]]}, {"site": "Nb2", "mean": 7.18, "tensor": [[6.6, 0.44, -0.24], [0.01, 7.69, 0.91], [-0.63, -0.9, 7.26]]}, {"site": "O1", "mean": -3.02, "tensor": [[-2.57, 2.45, 0.39], [2.37, -5.2, -0.62], [0.48, -0.52, -1.3]]}, {"site": "O2", "mean": -2.71, "tensor": [[-1.5, 0.01, -0.24], [-0.01, -1.13, 0.01], [-0.26, -0.41, -5.49]]}, {"site": "O3", "mean": -2.71, "tensor": [[-1.22, -0.22, 0.29], [-0.12, -1.39, 0.26], [-0.01, 0.56, -5.51]]}, {"site": "O4", "mean": -2.7, "tensor": [[-2.24, 0.02, -0.19], [0.05, -4.01, -0.29], [0.01, -0.02, -1.86]]}, {"site": "O5", "mean": -2.99, "tensor": [[-6.58, -0.1, -0.75], [-0.21, -1.16, -0.05], [-0.8, -0.22, -1.23]]}, {"site": "O6", "mean": -2.91, "tensor": [[-3.72, -0.41, 1.21], [-0.33, -3.59, 0.35], [0.52, 0.14, -1.43]]}]}, "ground_state": {"method": "r²SCAN", "program": "dft", "energy_above_hull_meV_per_atom": 72, "magnetic_order": "none"}, "notes_on_the_results": {"notes": ["The remaining notes are on the crystal's structure and ground state.", "Another structure of this formula, one built by analogy with a form of SnNb₂O₆, in space group Cc, lies 55 meV per atom below the crystal."]}, "run_times": {"this_property": ["HSE06 single point (27 atoms, 3×3×3 k-mesh): 56 s on 16 vCPUs (Intel Xeon).", "HSE06 DFPT permittivity and Born charges with their ground state (27 atoms, 3×3×3 k-mesh, further k-points of its own for the field's response): 2.0 min on 32 vCPUs (Intel Xeon).", "Together these used 81 vCPU-minutes."]}}